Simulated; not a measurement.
{"formula": "CaSc2Ni9", "space_group": "R-3m", "property": "Bader charges", "method": {"name": "r²SCAN, with Bader's analysis of the density", "program": "our DFT code", "known_error": "In our tests on over 100 crystals, our DFT code's and VASP's mean charges of an element differed by 0.01 e in the median, and by about 0.3 e at most, in perchlorates, where our DFT code's match a calculation with all the electrons."}, "notes": ["Sites are numbered by element in the order of the structure's list, and are given only where an element's atoms differ by 0.05 e or more.", "A Bader charge is not an oxidation state: in a salt it's usually smaller, and in an alloy it also counts how the atoms share the space.", "Our own script averages the atoms' charges, and gives any maximum of the density on a bond between two like atoms of a non-metal or metalloid to those atoms.", "Electrons between the atoms, as in an electride, count as an atom's unless the density has a maximum there."], "caution": "The crystal's structure or ground state is in some doubt; see the notes after the results.", "structure": {"cell": {"a": 4.847, "c": 23.497}, "sites": [["Ca", "3a", 0, 0, 0], ["Sc", "6c", 0, 0, 0.1403], ["Ni", "3b", 0, 0, 0.5], ["Ni", "6c", 0, 0, 0.3332], ["Ni", "18h", 0.165, 0.835, 0.249]], "relaxed_in": "r²SCAN", "starting_structure": "a calculated one from the Open Quantum Materials Database"}, "values": {"mean_charges_e": {"Ca": 1.32, "Sc": 1.55, "Ni": -0.49}, "charges_of_unlike_sites_e": {"Ni1": -0.64, "Ni2": -0.26, "Ni3": -0.54}, "mean_basin_volumes_Å3": {"Ca": 11.9, "Sc": 10.7, "Ni": 14.0}}, "ground_state": {"method": "r²SCAN", "program": "our DFT code", "energy_above_hull_meV_per_atom": 0, "magnetic_order": "ferromagnetic"}, "notes_on_the_results": {"notes": ["The remaining notes are on the crystal's structure and ground state.", "DFT often gives a metal weak moments that the real one lacks, so this one's may not be real."]}, "run_times": {"this_property": ["Our DFT code, r²SCAN single point with Bader charges (12 atoms, 784 k-points, spin-polarised): 52 s on 16 vCPUs (AMD EPYC)."]}}